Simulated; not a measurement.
{"formula": "C18H16FNO", "space_group": "P2_1", "property": "spin–orbit splittings at the band edges", "method": {"name": "r²SCAN with spin–orbit coupling", "program": "dft", "known_error": "In our tests on 11 semiconductors with no atom heavier than tellurium, r²SCAN's split-off energies were typically 5% under the measured ones (in Carrier and Wei, arXiv:cond-mat/0403409), while its gaps are usually too narrow, and its spin splittings have had only one test against measurement (Sakano et al., arXiv:1205.3005)."}, "notes": ["The bands, and so the gap, were made self-consistent with spin–orbit coupling, with no atom moved.", "Coordinates of k are in the reciprocal axes of the conventional cell.", "The remaining notes are on the crystal's structure and ground state.", "In a crystal of molecules, the gap in r²SCAN+rVV10 was typically 35 to 45% narrower than by G₀W₀ in our tests."], "structure": {"cell": {"a": 5.286, "b": 7.862, "c": 16.139, "beta": 95.69}, "sites": [["C", "2a", 0.015, -0.0064, 0.4665], ["C", "2a", 0.0158, 0.4575, 0.2307], ["C", "2a", 0.0382, 0.8552, 0.1688], ["C", "2a", 0.0468, 0.9123, 0.3207], ["C", "2a", 0.06, 0.5475, 0.1594], ["C", "2a", 0.1021, -0.0064, 0.5506], ["C", "2a", 0.1451, 0.7636, 0.0335], ["C", "2a", 0.1497, 0.91, 0.4081], ["C", "2a", 0.152, 0.8426, 0.2568], ["C", "2a", 0.169, 0.3206, 0.2572], ["C", "2a", 0.2339, 0.8851, 0.1047], ["C", "2a", 0.2545, 0.5, 0.1113], ["C", "2a", 0.2978, 0.5999, 0.0346], ["C", "2a", 0.3264, 0.9097, 0.5779], ["C", "2a", 0.3764, 0.8266, 0.4366], ["C", "2a", 0.3617, 0.2759, 0.2092], ["C", "2a", 0.4044, 0.3601, 0.1367], ["C", "2a", 0.4629, 0.8261, 0.5205], ["H", "2a", -0.0067, 0.0593, 0.5943], ["H", "2a", 0.1083, 0.4539, 0.8366], ["H", "2a", 0.139, 0.9976, 0.7347], ["H", "2a", 0.1322, 0.4804, 0.6923], ["H", "2a", 0.1609, 0.5586, 0.5543], ["H", "2a", 0.1257, 0.825, 0.9725], ["H", "2a", 0.1405, 0.2504, 0.3132], ["H", "2a", 0.231, 1.0173, 0.0842], ["H", "2a", 0.2391, 0.5234, 0.9792], ["H", "2a", 0.3315, 0.7745, 0.2667], ["H", "2a", 0.3968, 0.9087, 0.6433], ["H", "2a", 0.3622, 0.2598, 0.4591], ["H", "2a", 0.4266, 0.854, 0.1312], ["H", "2a", 0.4419, 0.8195, 0.8983], ["H", "2a", 0.4861, 0.7605, 0.3933], ["H", "2a", 0.4999, 0.6275, 0.0337], ["O", "2a", 0.1115, 0.218, 0.95], ["N", "2a", 0.0952, 0.1946, 0.8614], ["F", "2a", 0.4823, 0.6455, 0.7655]], "relaxed_in": "r²SCAN+rVV10", "starting_structure": "a measured one from the Crystallography Open Database"}, "values": {"r²SCAN_gap_without_the_coupling_eV": 3.31, "r²SCAN_gap_with_the_coupling_eV": 3.31, "valence_top_at": "near k = (0.5, 0, −0.17)", "conduction_bottom_at": "Γ", "valence_spin_splitting_meV": 0, "valence_spin_splitting_coefficient_α_eV_Å": "under 0.05", "conduction_spin_splitting_meV": 0, "conduction_spin_splitting_coefficient_α_eV_Å": "under 0.05"}, "ground_state": {"method": "r²SCAN+rVV10", "program": "dft", "energy_above_hull_meV_per_atom": 263, "magnetic_order": "none"}, "notes_on_the_results": {"notes": ["Without the coupling, neither edge is a threefold level that lies clear of the other bands, so no split-off energy is given.", "Spins at the valence edge: the band's two branches lie within 1 meV of each other. Near the zone-boundary point k = (0.5, 0, 0) they have no splitting that is linear in k, or one with a coefficient under 0.05 eV Å.", "Spins at the conduction edge: the band's two branches lie within 1 meV of each other. Near Γ they have no splitting that is linear in k, or one with a coefficient under 0.05 eV Å."]}, "run_times": {"this_property": ["r²SCAN single point, 2 runs (74 atoms): 10 s (16 k-points) and 18 s (64 k-points) on 16 vCPUs (AMD EPYC).", "r²SCAN single point with band energies, 2 runs (74 atoms, 16 k-points): 27 s (bands at 21 k-points) and 36 s (bands at 48 k-points) on 16 vCPUs (Intel Xeon).", "r²SCAN+SOC single point with band energies (74 atoms, 16 k-points, with a search for the band edges over many further k-points): 2.3 min on 16 vCPUs (AMD EPYC).", "Together these used 61 vCPU-minutes."]}}